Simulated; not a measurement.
{"formula": "VBr2", "space_group": "P-3m1", "property": "band gap", "method": {"name": "HSE06, without phonons or spin–orbit coupling", "program": "dft", "known_error": "In our tests on 44 magnetic insulators of 3d metals, HSE06 missed the measured gap, mostly an edge of absorption, by 0.7 eV on average, and was usually too wide."}, "notes": ["Whether the gap is direct is judged in the zone of the magnetic cell, which is 4 times as large as the crystal's primitive cell and folds its bands.", "Excitations within a partly filled d shell can absorb light far below this gap.", "The remaining notes are on the crystal's structure and ground state.", "A non-collinear magnetic order, of which none was calculated, may be lower.", "r²SCAN+U+rVV10 can choose the wrong magnetic order, or give one to a crystal that really has none."], "caution": "The crystal's structure or ground state is in some doubt; see the notes after the results.", "structure": {"cell": {"a": 3.775, "c": 6.22}, "sites": [["V", "1a", 0, 0, 0], ["Br", "2d", "1/3", "2/3", 0.2415]], "relaxed_in": "r²SCAN+U+rVV10 (U = 1 eV on V)", "starting_structure": "a calculated one from the Materials Project"}, "values": {"band_gap_eV": 4.1, "gap_type": "direct", "least_direct_gap_eV": 4.1, "sizes_of_the_largest_moments_within_atomic_spheres_μB": {"V": 2.58}}, "ground_state": {"method": "r²SCAN+U+rVV10", "program": "dft", "energy_above_hull_meV_per_atom": 0, "band_gap_eV": 3.07, "magnetic_order": "antiferromagnetic"}, "notes_on_the_results": {"notes": ["The remaining notes are on the crystal's structure and ground state.", "In its magnetic order, a distortion strains the crystal by up to 0.5% and shifts atoms by up to 0.03 Å, which is averaged out in the structure that is given."]}, "run_times": {"this_property": ["HSE06 single point with band energies (12 atoms, 18 k-points, bands at 9 k-points, spin-polarised): 33 s on 16 vCPUs (AMD EPYC)."]}}